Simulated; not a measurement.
{"formula": "Mg2Ag7Sn2", "space_group": "C2/m", "property": "plasma frequency and Fermi velocity", "method": {"name": "r²SCAN", "program": "The DFT code and BoltzTraP2 26.3.1", "known_error": "In our tests on 28 metals, its plasma frequencies missed the measured ones by 13% in the median and were mostly too high, most of all in the magnets Fe and FeSn, at 1.7 and 2.6 times the measured."}, "notes": ["BoltzTraP2 interpolated the bands from 2076 irreducible k-points. The sums over the Fermi surface are at 300 K, without spin–orbit coupling. The plasma frequency is Drude's, unscreened. All electrons are taken to have one mean free path λ, which isn't calculated. Correlations that make electrons heavier are left out.", "The remaining notes are on the crystal's structure and ground state.", "r²SCAN puts grey tin, the reference for Sn, about 0.1 eV per atom too far below white tin, the metal (against the real difference in Mehl et al., arXiv:2010.07168). So a metal's formation energy can be about 0.1 eV too high for each Sn atom, as our fit to measured intermetallics also finds, with a wide scatter. That changes its energy above the hull only where elemental Sn is a competing phase."], "values": {"plasma_frequency_eV": 5.53, "rms_fermi_velocity_1e5_m_per_s": 9.07, "resistivity_times_mean_free_path_1e-16_ohm_m2": 15.8, "lowest_plasma_frequency_eV": 4.57, "highest_plasma_frequency_eV": 6.13, "resistivity_times_mean_free_path_along_best_axis_1e-16_ohm_m2": 13.6, "resistivity_times_mean_free_path_along_worst_axis_1e-16_ohm_m2": 20.4}, "structure": {"cell": {"a": 9.82, "b": 9.635, "c": 5.079, "beta": 116.44}, "sites": [["Mg", "4g", 0, 0.2233, 0], ["Ag", "2c", 0, 0, 0.5], ["Ag", "4i", 0.4094, 0, 0.6803], ["Ag", "8j", 0.1656, 0.2441, 0.6573], ["Sn", "4i", 0.257, 0, 0.0448]], "relaxed_in": "r²SCAN", "starting_structure": "a calculated one from the Alexandria database"}, "ground_state": {"method": "r²SCAN", "program": "dft", "energy_above_hull_meV_per_atom": 74, "magnetic_order": "none"}, "notes_on_the_results": {"notes": ["The plasma frequency is 6.13 eV along b, 5.75 at 26° from [101] and 4.57 at 12° from [10−1], with a root mean square of 5.53. On their own k-mesh, these sums have 0.28 states per eV and atom at the Fermi level.", "The resistivity times λ is 13.6 × 10⁻¹⁶ Ω m² along b, 14.8 at 27° from the normal to the ab plane and 20.4 at 6° from [10−1], with a harmonic mean of 15.8."]}, "run_times": {"this_property": ["r²SCAN single point with band energies, 9 runs (11 atoms, 245 k-points): from 17 s (bands at 110 k-points) to 35 s (bands at 295 k-points) on 16 vCPUs, summing to 4.1 min.", "BoltzTraP2, band interpolation and Boltzmann transport, 4 runs (11 atoms, 5 bands): from 15 s (753 irreducible k-points) to 49 s (2,076 irreducible k-points) on 4 vCPUs (AMD EPYC), summing to 99 s.", "Together these used 72 vCPU-minutes."]}}